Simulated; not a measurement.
{"material": "amorphous SiO₂/largely crystalline HfO₂ with an oxide layer of 75% Li and 25% Mo", "family": "dipole layers between amorphous silica and largely crystalline hafnia", "design": {"dopant": "Mo", "codopant": "Li", "share": 75}, "added_cations_1e14_per_cm2": {"Li": 5.44, "Mo": 1.81}, "method": "Learned potentials made this structure. NEP89 quenched the two films, and PET-MAD relaxed them, and then, with every mass set to 25 u, melted the middle of the stack at 5000 K, held it at 3200 K for 4.5 ps, cooled it to 1400 K in 9 ps and then to 100 K, and relaxed it. r²SCAN at 500 eV (PAW, Γ point, dipole correction) then relaxed it for up to 12 steps, towards 0.12 eV/Å. Atoms tagged 0 stayed where the potentials put them, and those tagged 2 moved as one body. The undoped stacks' and crystalline oxides' values were calculated beforehand in the DFT code, with the same PAW files. A threshold shift is the vacuum step of a blank, which is the same stack with a layer of HfO₂, less this stack's.", "check_against_measurements": "This method missed its check: for six elements, differences between mean shifts were 0.32 V off, where 0.25 was allowed and predicting no change gives 0.44. That supports a large change's direction, and not its size. The other quantities are unchecked. No measured shift was compared for Li. No measured shift was compared for Mo.", "limits": "There is no silicon channel, gate metal or fixed charge, and the layer was put at the interface by hand. The potentials have no explicit long-range electrostatics. PET-MAD's energies favour large dipoles more than r²SCAN's do, so it probably exaggerates differences between layers. The slab's free faces can set its gap. The melt's height is fixed by an assumed volume for each oxide, which the added thickness mostly repeats.", "note": "This is one small glass. Its step scatters from glass to glass by 0.6 to 1.2 V, depending on the layer, so only the mean of many is a prediction. A state's shares are as the DFT code divides it among the atoms, and another division would give other shares.", "zero_of_the_shifts": "The blank only adds HfO₂ to HfO₂, which should shift nothing, yet its vacuum step lies 0.26 ± 0.05 V from that of the stack with no layer, for an unknown cause. So the zero of these shifts is unsure by about that much, and those from the blank were mostly more negative than the measured ones.", "threshold_shift_of_all_cells_V": {"mean": -0.818, "standard_error": 0.082, "cells": 128, "mean_from_the_stack_with_no_layer": -0.553}, "r2SCAN": {"vacuum_step_hafnia_less_silica_eV": -1.728, "slab_gap_eV": 2.337, "highest_filled_state_shares": {"Si": 0.03, "O": 0.93, "Hf": 0.0, "Li": 0.03, "Mo": 0.0}, "lowest_empty_state_shares": {"Si": 0.0, "O": 0.37, "Hf": 0.04, "Li": 0.01, "Mo": 0.58}, "threshold_shift_V": -0.354, "largest_force_left_eV_per_angstrom": 0.12, "dopants": {"Li": {"effective_coordination_number": 2.81, "oxygen_bond_angstrom": 1.935, "share_of_its_oxygens_on_Si": 0.6, "share_of_its_oxygens_on_Hf": 0.53}, "Mo": {"effective_coordination_number": 5.06, "oxygen_bond_angstrom": 1.896, "share_of_its_oxygens_on_Si": 0.08, "share_of_its_oxygens_on_Hf": 0.83}}, "Si_O_Si_bridges": 41, "oxygens_on_one_Si": 14, "O_O_bonds": 0}, "structure_from_the_learned_potentials": {"cell_angstrom": [10.5, 10.5, 28.0], "elements": "Si Si Si O O Si O Si O O O O O Si O Si O Si O O O Si O O Si O O O O O Si Si Si O Si Si O Si O O O O Si O Si O O O O O Si Si O O O Si Si O O O Si O O Si O O O O O O O O Hf O O O Hf O O O O O O O O O O O Hf Hf O O O O Hf O Hf Hf Hf Hf Hf O O O O Hf O Hf O Hf Hf O O O O Hf O O Hf O Hf Hf Hf O O Hf Hf O Hf Hf O O O O Hf O O O O O O O O O O O Li O Mo O O Li Li O O Li O Li Li O Mo", "tags": "10000010011110101010001000001111110011000001101000111111111011110110100012221221221222211111122111212121121212221121112221122111221221211122122111111111111111111", "positions_angstrom": [[3.572, 6.429, 11.984], [4.351, 6.326, 8.777], [2.448, 8.462, 7.928], [2.838, 4.144, 6.088], [7.627, 9.33, 5.23], [5.653, 1.527, 7.678], [5.213, 0.693, 8.952], [7.677, 0.293, 5.925], [6.146, 0.677, 6.358], [5.338, 3.005, 17.037], [3.879, 7.834, 15.399], [4.014, 6.341, 10.407], [1.817, 9.54, 13.92], [7.079, 5.138, 6.031], [9.14, 5.429, 12.0], [1.261, 4.443, 6.338], [0.68, 1.382, 11.169], [0.442, 7.311, 6.279], [8.378, 9.358, 14.207], [1.574, 8.473, 6.545], [0.241, 3.421, 5.537], [9.214, 2.897, 5.853], [6.412, 7.646, 15.072], [8.537, 1.519, 5.194], [8.112, 7.9, 5.86], [5.745, 7.101, 8.619], [7.882, 7.853, 7.481], [10.353, 6.924, 7.73], [10.095, 3.516, 10.074], [4.658, 9.302, 10.738], [0.395, 7.12, 9.284], [9.754, 2.068, 10.796], [4.979, 7.946, 14.255], [1.031, 5.786, 9.979], [7.291, 6.694, 8.47], [4.309, 4.074, 6.767], [1.479, 6.976, 14.605], [8.714, 6.682, 11.16], [3.362, 9.729, 8.276], [4.557, 2.524, 7.079], [8.149, 4.062, 5.469], [8.451, 0.153, 7.343], [8.473, 1.536, 8.211], [9.752, 7.585, 10.301], [4.083, 10.292, 9.644], [7.405, 5.312, 7.622], [1.462, 8.321, 9.209], [3.285, 7.091, 7.842], [7.002, 2.208, 8.281], [9.685, 7.836, 5.426], [8.835, 7.988, 13.521], [7.492, 6.52, 15.664], [7.627, 6.352, 9.999], [2.172, 3.324, 10.149], [5.196, 6.644, 17.536], [1.542, 5.589, 15.416], [1.41, 8.044, 13.422], [9.062, 1.159, 9.644], [2.373, 7.534, 12.209], [4.376, 4.826, 8.201], [2.181, 1.968, 11.077], [4.851, 7.128, 12.848], [2.704, 2.25, 12.581], [0.949, 4.22, 9.549], [0.984, 4.418, 7.958], [10.349, 8.082, 12.99], [3.106, 0.81, 10.465], [9.368, 2.627, 7.451], [10.07, 1.08, 15.137], [7.318, 6.586, 5.296], [1.026, 5.926, 5.7], [5.529, 4.662, 5.841], [1.334, 9.88, 18.673], [3.843, 6.479, 20.983], [6.33, 1.232, 22.742], [3.843, 9.978, 20.985], [6.7, 2.98, 18.644], [6.372, 6.479, 20.786], [1.125, 6.475, 20.807], [5.151, 3.378, 14.404], [6.329, 4.73, 22.74], [3.53, 1.225, 22.803], [5.2, 1.171, 19.024], [8.77, 8.226, 22.806], [1.084, 4.725, 22.763], [6.33, 8.235, 22.736], [9.099, 2.972, 20.991], [7.551, 8.537, 19.015], [6.809, 9.99, 15.218], [4.049, 8.398, 17.339], [5.355, 4.627, 19.138], [6.875, 1.36, 14.731], [0.163, 4.675, 19.215], [6.372, 9.986, 20.782], [2.382, 6.476, 22.386], [7.665, 1.037, 18.921], [1.042, 6.435, 18.658], [3.014, 3.536, 14.043], [10.217, 1.224, 21.286], [9.4, 1.246, 17.126], [7.623, 9.977, 22.37], [0.724, 5.907, 16.752], [1.126, 9.977, 20.805], [2.403, 8.142, 18.421], [7.988, 3.688, 14.127], [2.381, 2.974, 22.386], [2.82, 10.132, 16.886], [10.214, 4.723, 21.288], [5.102, 8.774, 19.083], [7.622, 6.476, 22.373], [2.381, 9.976, 22.387], [9.099, 9.974, 20.989], [10.452, 8.219, 19.119], [5.26, 9.515, 13.906], [6.374, 2.975, 20.783], [1.159, 2.912, 18.711], [0.18, 2.709, 17.061], [0.257, 10.088, 16.997], [7.622, 2.973, 22.372], [3.53, 8.226, 22.802], [4.961, 4.728, 21.267], [4.12, 4.821, 17.46], [6.837, 6.286, 18.72], [1.127, 2.97, 20.804], [3.845, 2.977, 20.987], [1.401, 0.343, 15.365], [3.81, 1.414, 17.443], [3.316, 5.017, 12.683], [4.96, 8.23, 21.264], [4.962, 1.228, 21.266], [2.424, 1.104, 18.889], [1.086, 8.227, 22.763], [8.768, 4.723, 22.804], [6.735, 5.1, 15.838], [10.215, 8.226, 21.288], [5.452, 10.03, 16.952], [10.376, 1.17, 19.097], [2.787, 5.563, 18.614], [1.086, 1.228, 22.763], [8.772, 1.222, 22.805], [2.809, 1.817, 15.42], [9.1, 6.476, 20.994], [3.529, 4.728, 22.801], [8.001, 6.968, 17.116], [7.814, 4.618, 18.743], [7.918, 7.744, 12.176], [5.938, 8.097, 11.253], [2.925, 3.185, 17.777], [6.745, 3.206, 15.224], [3.115, 5.083, 15.666], [7.794, 2.608, 16.804], [4.071, 10.076, 12.37], [8.915, 1.492, 13.708], [1.112, 4.362, 14.424], [7.91, 10.041, 16.968], [9.847, 4.859, 13.63], [8.827, 2.234, 12.053], [8.121, 3.893, 12.085], [9.089, 8.505, 17.7], [8.695, 6.686, 14.554], [6.645, 10.011, 18.631]]}, "structure_after_r2SCAN": {"cell_angstrom": [10.5, 10.5, 28.0], "elements": "Si Si Si O O Si O Si O O O O O Si O Si O Si O O O Si O O Si O O O O O Si Si Si O Si Si O Si O O O O Si O Si O O O O O Si Si O O O Si Si O O O Si O O Si O O O O O O O O Hf O O O Hf O O O O O O O O O O O Hf Hf O O O O Hf O Hf Hf Hf Hf Hf O O O O Hf O Hf O Hf Hf O O O O Hf O O Hf O Hf Hf Hf O O Hf Hf O Hf Hf O O O O Hf O O O O O O O O O O O Li O Mo O O Li Li O O Li O Li Li O Mo", "tags": "10000010011110101010001000001111110011000001101000111111111011110110100012221221221222211111122111212121121212221121112221122111221221211122122111111111111111111", "positions_angstrom": [[3.488, 6.687, 11.905], [4.351, 6.326, 8.777], [2.448, 8.462, 7.928], [2.838, 4.144, 6.088], [7.627, 9.33, 5.23], [5.653, 1.527, 7.678], [5.166, 0.753, 8.97], [7.677, 0.293, 5.925], [6.146, 0.677, 6.358], [5.293, 3.405, 16.873], [3.791, 8.185, 15.31], [3.984, 6.447, 10.374], [1.805, 9.845, 13.761], [7.079, 5.138, 6.031], [9.174, 5.649, 12.018], [1.261, 4.443, 6.338], [0.629, 1.499, 11.243], [0.442, 7.311, 6.279], [8.264, 9.712, 14.035], [1.574, 8.473, 6.545], [0.241, 3.421, 5.537], [9.214, 2.897, 5.853], [6.338, 7.977, 14.929], [8.537, 1.519, 5.194], [8.112, 7.9, 5.86], [5.745, 7.101, 8.619], [7.882, 7.853, 7.481], [10.353, 6.924, 7.73], [10.048, 3.589, 10.062], [4.599, 9.383, 10.748], [0.372, 7.177, 9.27], [9.704, 2.148, 10.787], [4.885, 8.264, 14.16], [0.979, 5.842, 9.981], [7.291, 6.694, 8.47], [4.309, 4.074, 6.767], [1.403, 7.281, 14.405], [8.699, 6.841, 11.129], [3.362, 9.729, 8.276], [4.557, 2.524, 7.079], [8.149, 4.062, 5.469], [8.451, 0.153, 7.343], [8.473, 1.536, 8.211], [9.718, 7.717, 10.234], [4.028, 10.347, 9.638], [7.405, 5.312, 7.622], [1.461, 8.351, 9.202], [3.285, 7.091, 7.842], [7.002, 2.208, 8.281], [9.685, 7.836, 5.426], [8.771, 8.336, 13.379], [7.444, 6.891, 15.537], [7.647, 6.359, 9.993], [2.134, 3.384, 10.131], [5.158, 7.06, 17.383], [1.493, 5.929, 15.267], [1.345, 8.368, 13.242], [9.077, 1.182, 9.646], [2.291, 7.807, 12.04], [4.376, 4.826, 8.201], [2.137, 2.056, 11.081], [4.746, 7.374, 12.8], [2.697, 2.416, 12.558], [0.91, 4.28, 9.543], [0.984, 4.418, 7.958], [10.279, 8.482, 12.845], [3.038, 0.863, 10.476], [9.368, 2.627, 7.451], [10.093, 1.472, 14.973], [7.318, 6.586, 5.296], [1.026, 5.926, 5.7], [5.529, 4.662, 5.841], [1.28, 10.301, 18.512], [3.802, 6.928, 20.814], [6.29, 1.682, 22.573], [3.802, 10.428, 20.816], [6.666, 3.401, 18.483], [6.332, 6.929, 20.616], [1.085, 6.924, 20.637], [5.073, 3.755, 14.275], [6.289, 5.18, 22.57], [3.49, 1.675, 22.634], [5.155, 1.594, 18.866], [8.729, 8.676, 22.636], [1.044, 5.175, 22.593], [6.29, 8.685, 22.566], [9.059, 3.422, 20.822], [7.52, 8.968, 18.879], [6.705, 10.348, 15.07], [4.0, 8.792, 17.236], [5.316, 5.051, 18.967], [6.805, 1.717, 14.607], [0.125, 5.125, 19.057], [6.331, 10.436, 20.612], [2.341, 6.926, 22.217], [7.612, 1.462, 18.796], [1.006, 6.874, 18.494], [2.932, 3.826, 13.932], [10.177, 1.673, 21.116], [9.387, 1.683, 16.93], [7.582, 10.427, 22.201], [0.7, 6.317, 16.6], [1.086, 10.427, 20.636], [2.367, 8.574, 18.341], [7.885, 4.04, 13.95], [2.341, 3.424, 22.216], [2.769, 10.514, 16.764], [10.174, 5.173, 21.119], [5.07, 9.19, 18.946], [7.582, 6.926, 22.203], [2.341, 10.426, 22.217], [9.059, 10.424, 20.82], [10.395, 8.664, 18.947], [5.152, 9.832, 13.792], [6.334, 3.425, 20.614], [1.093, 3.358, 18.535], [0.095, 3.199, 16.894], [0.204, 10.482, 16.828], [7.582, 3.423, 22.203], [3.489, 8.676, 22.633], [4.92, 5.178, 21.097], [4.081, 5.229, 17.294], [6.79, 6.711, 18.568], [1.086, 3.42, 20.634], [3.805, 3.427, 20.818], [1.39, 0.664, 15.202], [3.743, 1.826, 17.302], [3.186, 5.283, 12.595], [4.92, 8.68, 21.095], [4.922, 1.678, 21.096], [2.356, 1.536, 18.728], [1.045, 8.677, 22.594], [8.728, 5.173, 22.634], [6.719, 5.459, 15.729], [10.175, 8.676, 21.119], [5.403, 10.409, 16.819], [10.316, 1.616, 18.91], [2.757, 6.016, 18.424], [1.046, 1.677, 22.594], [8.732, 1.672, 22.635], [2.759, 2.166, 15.332], [9.059, 6.925, 20.824], [3.488, 5.177, 22.632], [7.947, 7.393, 16.973], [7.773, 5.04, 18.596], [7.865, 7.959, 12.058], [5.944, 8.264, 11.225], [2.88, 3.61, 17.632], [6.67, 3.572, 15.077], [3.069, 5.447, 15.51], [7.747, 2.999, 16.645], [3.966, 10.324, 12.276], [8.812, 1.661, 13.612], [1.044, 4.651, 14.351], [7.84, 10.473, 16.817], [9.749, 5.076, 13.656], [8.715, 2.38, 11.986], [8.146, 4.102, 11.94], [9.046, 8.938, 17.51], [8.659, 7.068, 14.452], [6.625, 10.434, 18.474]]}, "run_times": ["melt and quench of 2 cells with the learned potential PET-MAD, 64 runs (161 atoms): 2,026 to 5,312 s each on 4 vCPUs (AMD EPYC, Intel Xeon).", "r²SCAN relaxation, 128 runs (161 atoms): 101 to 1,311 s each on 16 vCPUs (AMD EPYC, Intel Xeon).", "HSE06 single point, 4 runs (161 atoms): 416 to 1,036 s each on 16 vCPUs (AMD EPYC, Intel Xeon)."]}